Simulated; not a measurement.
{"formula": "C7H2NBr2Cl", "space_group": "P2_1/m", "property": "effective masses", "method": {"name": "r²SCAN+rVV10 without spin–orbit coupling or phonons, as the bare bands' conductivity masses, averaged over each edge's carriers at 300 K", "program": "The DFT code and BoltzTraP2 26.3.1", "known_error": "We have no test on crystals of molecules or on bands as narrow as its electrons', whose masses depend strongly on the functional, and whose real carriers often hop as small polarons."}, "notes": ["A carrier's mass is the harmonic mean over directions.", "The distance to the next band is the least at one k-point, among the states within 0.1 eV of the edge.", "Coordinates of k are in the reciprocal axes of the conventional cell.", "The remaining notes are on the crystal's structure and ground state.", "In a crystal of molecules, the gap in r²SCAN+rVV10 was typically 35 to 45% narrower than by G₀W₀ in our tests."], "values": {"electron_mass_mₑ": 3.6, "electron_masses_by_direction_mₑ": {"at 23° from [101]": 1.8, "at 9° from [10−1]": 5.5, "along b": 10}, "electron_density_of_states_mass_mₑ": 5.9, "effective_density_of_conduction_states_at_300_K_per_cm3": 3.6e+20, "conduction_bottom_at": "zone-boundary point k = (0.5, 0, 0)", "distance_to_the_next_conduction_band_eV": 0.0, "hole_mass_mₑ": 2.3, "hole_masses_by_direction_mₑ": {"at 11° from c": 1.4, "at 11° from the normal to the bc plane": 3.1, "along b": 4.1}, "hole_density_of_states_mass_mₑ": 2.6, "effective_density_of_valence_states_at_300_K_per_cm3": 1e+20, "valence_top_at": "zone-boundary point k = (0.5, 0, −0.5)", "distance_to_the_next_valence_band_eV": 0.0}, "structure": {"cell": {"a": 4.717, "b": 10.022, "c": 8.5, "beta": 93.31}, "sites": [["C", "2e", 0.1129, 0.25, 0.3016], ["C", "2e", 0.3358, 0.25, 0.4206], ["C", "2e", 0.6726, 0.25, 0.0703], ["C", "4f", 0.0015, 0.1296, 0.24], ["C", "4f", 0.2186, 0.6286, 0.8749], ["H", "4f", 0.3016, 0.535, 0.921], ["N", "2e", 0.5181, 0.25, 0.5177], ["Br", "4f", 0.1633, 0.533, 0.3101], ["Cl", "2e", 0.3977, 0.25, 0.9274]], "relaxed_in": "r²SCAN+rVV10", "starting_structure": "a measured one from the Crystallography Open Database"}, "ground_state": {"method": "r²SCAN+rVV10", "program": "dft", "energy_above_hull_meV_per_atom": 309, "magnetic_order": "none"}, "run_times": {"this_property": ["r²SCAN+rVV10 single point with band energies, 6 runs (26 atoms, 36 k-points): from 7 s (bands at 1 k-point) to 25 s (bands at 320 k-points) on 16 vCPUs (AMD EPYC), summing to 1.7 min.", "BoltzTraP2, band interpolation and Boltzmann transport (26 atoms, 6 bands, 562 irreducible k-points): 5 s on 4 vCPUs (AMD EPYC).", "Together these used 28 vCPU-minutes."]}}